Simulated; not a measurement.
{"formula": "BaNi(SO4)2", "space_group": "C2/m", "property": "refractive index and optical absorption", "method": {"name": "r²SCAN+U by independent particles, moved to HSE06's gap, without excitons, local fields, phonons or spin–orbit coupling", "program": "dft", "known_error": "We have no test on magnets, and in our tests on 54 other crystals with direct gaps over 1.2 eV, it missed the refractive index measured below the gap by 3% on average."}, "notes": ["In a magnet one shift for all transitions is crude, and those within an ion's own shell, which colour many such crystals, are missing.", "The onsets share the error of HSE06's gap. In our tests on 44 magnetic insulators of 3d metals, HSE06 missed the measured gap, mostly an edge of absorption, by 0.7 eV on average, and was usually too wide.", "The remaining notes are on the crystal's structure and ground state.", "In our tests on oxides of divalent Mn or Ni, the gap in r²SCAN with a U was mostly too narrow, by up to 1.8 eV.", "r²SCAN+U can choose the wrong magnetic order, or give one to a crystal that really has none."], "structure": {"cell": {"a": 8.174, "b": 5.219, "c": 7.735, "beta": 95.56}, "sites": [["Ba", "2a", 0, 0, 0], ["Ni", "2c", 0, 0, 0.5], ["S", "4i", 0.375, 0, 0.7051], ["O", "4i", 0.2444, 0, 0.5641], ["O", "4i", 0.3157, 0, 0.8813], ["O", "8j", 0.02, 0.268, 0.3053]], "relaxed_in": "r²SCAN+U (U = 2.4 eV on Ni)", "starting_structure": "a calculated one from the Alexandria database"}, "values": {"refractive_index_at_long_wavelengths": 1.64, "electronic_permittivity": 2.71, "refractive_index_at_589_nm": 1.66, "refractive_index_at_589_nm_by_polarisation": {"at 9° from a": 1.64, "along b": 1.66, "nearly perpendicular to the ab plane": 1.68}, "birefringence_at_long_wavelengths": 0.035, "birefringence_at_589_nm": 0.037, "abbe_number": 71, "onset_of_direct_absorption_at_1_per_μm_eV": 5.86, "onset_above_band_gap_eV": 0.11, "onset_of_direct_absorption_at_10_per_μm_eV": 6.52, "direct_absorption_at_589_nm_per_μm": 0, "efficiency_of_an_ideal_solar_cell_0.5_μm_thick_by_direct_absorption_percent": 0.0}, "ground_state": {"method": "r²SCAN+U", "program": "dft", "energy_above_hull_meV_per_atom": 16, "magnetic_order": "antiferromagnetic"}, "notes_on_the_results": {"notes": ["Every transition is moved up by 1.28 eV, which makes the least direct gap 5.79 eV, as in HSE06. The band gap in HSE06 is 5.75 eV, and without phonons nothing is absorbed between the two.", "The transition across r²SCAN+U's least direct gap is forbidden or nearly so: its Kane energy 2|p|²/m is under 0.01 eV. No transition at that point up to 3.0 eV higher has a mean Kane energy of 1 eV.", "Some polarisation reaches 1 per μm at 5.82 eV, and at 6.19 eV all of them do, a spread of 0.38 eV. The first polarisation lies at 5° from b and the last at 32° from c, 77° apart.", "Up to 13 eV, the mean ε₂, smoothed, has peaks of 0.76 at 6.7 eV and 3.7 at 12.1 eV."]}, "run_times": {"this_property": ["HSE06 single point (24 atoms, 16 k-points, spin-polarised): 44 s on 16 vCPUs (AMD EPYC).", "r²SCAN+U single point with independent-particle optics, 2 runs (24 atoms, 128 k-points, spin-polarised): 82 s (1 k-point for the optics, 65 empty bands) and 62 min (91 empty bands) on 16 vCPUs (AMD EPYC).", "Together these used 17 vCPU-hours."]}}